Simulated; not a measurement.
{"formula": "Ti3Fe2In", "space_group": "P4/mmm", "property": "Bader charges", "method": {"name": "r²SCAN, with Bader's analysis of the density", "program": "our DFT code", "known_error": "In our tests on over 100 crystals, our DFT code's and VASP's mean charges of an element differed by 0.01 e in the median, and by about 0.3 e at most, in perchlorates, where our DFT code's match a calculation with all the electrons."}, "notes": ["Sites are numbered by element in the order of the structure's list, and are given only where an element's atoms differ by 0.05 e or more.", "A Bader charge is not an oxidation state: in a salt it's usually smaller, and in an alloy it also counts how the atoms share the space.", "Our own script averages the atoms' charges, and gives any maximum of the density on a bond between two like atoms of a non-metal or metalloid to those atoms.", "Electrons between the atoms, as in an electride, count as an atom's unless the density has a maximum there.", "The remaining notes are on the crystal's structure and ground state.", "r²SCAN puts the magnetic metals Cr, Fe and Co too low in energy beside many of their compounds, so one that has been made can seem unstable, most of all where that element is among its competing phases.", "r²SCAN can give a metal moments that are too large, or that the real one lacks, and can choose the wrong order."], "caution": "The crystal's structure or ground state is in some doubt; see the notes after the results.", "values": {"mean_charges_e": {"Ti": 1.13, "Fe": -1.26, "In": -0.85}, "charges_of_unlike_sites_e": {"Ti1": 1.22, "Ti2": 1.08}, "mean_basin_volumes_Å3": {"Ti": 11.2, "Fe": 17.7, "In": 23.9}}, "structure": {"cell": {"a": 3.077, "c": 9.799}, "sites": [["Ti", "1a", 0, 0, 0], ["Ti", "2g", 0, 0, 0.2939], ["Fe", "2h", 0.5, 0.5, 0.1566], ["In", "1d", 0.5, 0.5, 0.5]], "relaxed_in": "r²SCAN", "starting_structure": "a guess, made by putting other elements into a known structure and scaling its cell"}, "ground_state": {"method": "r²SCAN", "program": "our DFT code", "energy_above_hull_meV_per_atom": 26, "magnetic_order": "ferrimagnetic", "kind_of_order_is_decided_in_this_method": false}, "notes_on_the_results": {"notes": ["The remaining notes are on the crystal's structure and ground state.", "The magnetic order is undecided, since the lowest states are too close to rank with confidence."]}, "run_times": {"this_property": ["Our DFT code, r²SCAN single point with Bader charges (6 atoms, 1,024 k-points, spin-polarised): 64 s on 4 vCPUs (AMD EPYC)."]}}